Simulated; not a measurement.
{"formula": "Sc3NiB7", "space_group": "Cmcm", "property": "orbital make-up of the electronic states", "method": {"name": "r²SCAN, with Löwdin's projections of the states", "program": "our DFT code", "known_error": "In our tests on 61 crystals, our DFT code and VASP agreed within 0.05 eV on a centre and 1 point on a share nine times in ten, but another choice of orbitals often changes a share by 10 to 60% of itself, and typically moves a centre by 0.1 eV, or by 0.3 for an early metal's d and 0.7 for a metal's p."}, "notes": ["Our DFT code projects the states on free atoms' orbitals, made orthogonal by Löwdin's method, and our own script averages over energy, so counts and shares are approximate.", "A shell's centre is the mean energy of the middle 80% of its filled states, over all its element's atoms, and its marks are the means around their 10% and 90% points. Its count includes its share of the bonds, so a formally empty shell has one too.", "Energies are from the Fermi level, and states are counted down to −12 eV, or −17 for Sc 3d and B 2p. A shell may have gaps between its marks, so its centre is a mean and needn't be a level. Weight in a distant band can pull a mark far out, and the centre too.", "Densities of states are of both spins, and are converged to about 5%, except beside narrow peaks and in dips. Those at the Fermi level are averaged over about 0.1 eV, so beside a steep edge they take in its tail.", "The rest of the states lies in shells that aren't named, such as most elements' outer s, or in no orbital, as between the atoms. Most metals' empty p shells aren't projected on, so their neighbours' counts and shares take in part of that weight.", "The d shell of Sc is wide enough to take in part of the neighbours' states, so its weight in the filled states and at the Fermi level can be too high."], "values": {"filled_shells": {"Sc 3d": {"electrons_per_atom": 1.9, "centre_eV": -2.73, "lower_mark_eV": -8.0, "upper_mark_eV": -0.3}, "Ni 3d": {"electrons_per_atom": 8.6, "centre_eV": -3.25, "lower_mark_eV": -5.3, "upper_mark_eV": -1.4}, "B 2p": {"electrons_per_atom": 2.6, "centre_eV": -4.43, "lower_mark_eV": -9.2, "upper_mark_eV": -1.5}}, "states_at_the_fermi_level_per_eV_per_atom": 0.3, "mean_states_per_eV_per_atom_in_ranges_from_the_fermi_level": {"−1.5 to 0 eV": 0.26, "−0.3 to 0 eV": 0.43, "0 to 0.3 eV": 0.25, "0 to 1.5 eV": 0.28}, "shares_at_the_fermi_level_percent": {"Sc 3d": 48, "B 2p": 29, "Ni 3d": 18, "the rest": 5}, "states_at_the_fermi_level_per_eV_per_atom_of_its_element": {"Sc 3d": 0.53, "Ni 3d": 0.6, "B 2p": 0.14}}, "structure": {"cell": {"a": 3.226, "b": 14.851, "c": 8.986}, "sites": [["Sc", "4c", 0, 0.2473, 0.25], ["Sc", "8f", 0, 0.1065, 0.557], ["Ni", "4c", 0, 0.0531, 0.25], ["B", "4c", 0, 0.4475, 0.25], ["B", "8f", 0, 0.2721, 0.5327], ["B", "8f", 0, 0.3682, 0.651], ["B", "8f", 0, 0.4827, 0.5937]], "relaxed_in": "r²SCAN", "starting_structure": "a calculated one from the Alexandria database"}, "ground_state": {"method": "r²SCAN", "program": "our DFT code", "energy_above_hull_meV_per_atom": 62, "magnetic_order": "none"}, "notes_on_the_results": {"notes": ["Within 1.5 eV of the Fermi level the density of states, per eV and atom and averaged over about 0.1 eV, is highest (0.48) at −0.20 eV. It stays above half of that from −0.68 to +1.23 eV. Within 1.5 eV of the Fermi level it is lowest (0.10) at −1.25 eV."]}, "run_times": {"this_property": ["Our DFT code, r²SCAN single point with density of states (22 atoms, 484 k-points, 3,528-point k-mesh for the density of states): 75 s on 16 vCPUs (AMD EPYC)."]}}